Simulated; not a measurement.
{"formula": "La5AuGa2", "space_group": "I4/mcm", "property": "orbital make-up of the electronic states", "method": {"name": "r²SCAN, with Löwdin's projections of the states", "program": "our DFT code", "known_error": "In our tests on 61 crystals, our DFT code and VASP agreed within 0.05 eV on a centre and 1 point on a share nine times in ten, but another choice of orbitals often changes a share by 10 to 60% of itself, and typically moves a centre by 0.1 eV, or by 0.3 for an early metal's d and 0.7 for a metal's p."}, "notes": ["Our DFT code projects the states on free atoms' orbitals, made orthogonal by Löwdin's method, and our own script averages over energy, so counts and shares are approximate.", "A shell's centre is the mean energy of the middle 80% of its filled states, over all its element's atoms, and its marks are the means around their 10% and 90% points. Its count includes its share of the bonds, so a formally empty shell has one too.", "Energies are from the Fermi level, and states are counted down to −12 eV, or −17 for La 5d, Ga 4s and Ga 4p. A shell may have gaps between its marks, so its centre is a mean and needn't be a level. Weight in a distant band can pull a mark far out, and the centre too.", "Densities of states are of both spins, and are converged to about 5%, except beside narrow peaks and in dips. Those at the Fermi level are averaged over about 0.1 eV, so beside a steep edge they take in its tail.", "The rest of the states lies in shells that aren't named, such as most elements' outer s, or in no orbital, as between the atoms. Most metals' empty p shells aren't projected on, so their neighbours' counts and shares take in part of that weight.", "The d shell of La is wide enough to take in part of the neighbours' states, so its weight in the filled states and at the Fermi level can be too high.", "The f shell of La is empty in the free atom, so its count is mixed in from other states, and its weight in the filled states and at the Fermi level depends much on the projection.", "These states are calculated without spin–orbit coupling, which would split Au 5d."], "caution": "The crystal's structure or ground state is in some doubt; see the notes after the results.", "values": {"filled_shells": {"La 5d": {"electrons_per_atom": 2.2, "centre_eV": -1.36, "lower_mark_eV": -4.9, "upper_mark_eV": -0.2}, "La 4f": {"electrons_per_atom": 0.1, "centre_eV": -1.05, "lower_mark_eV": -4.3, "upper_mark_eV": -0.1}, "Au 5d": {"electrons_per_atom": 9.5, "centre_eV": -4.69, "lower_mark_eV": -4.8, "upper_mark_eV": -4.6}, "Ga 4s": {"electrons_per_atom": 1.1, "centre_eV": -5.99, "lower_mark_eV": -7.2, "upper_mark_eV": -3.9}, "Ga 4p": {"electrons_per_atom": 2.1, "centre_eV": -1.47, "lower_mark_eV": -3.9, "upper_mark_eV": -0.4}}, "states_at_the_fermi_level_per_eV_per_atom": 0.92, "mean_states_per_eV_per_atom_in_ranges_from_the_fermi_level": {"−1.5 to 0 eV": 0.95, "−0.3 to 0 eV": 0.96, "0 to 0.3 eV": 1.04, "0 to 1.5 eV": 1.26}, "shares_at_the_fermi_level_percent": {"La 5d": 70, "Ga 4p": 10, "La 4f": 7, "Au 5d": 1, "Ga 4s": 1, "the rest": 11}, "states_at_the_fermi_level_per_eV_per_atom_of_its_element": {"La 5d": 1.03, "La 4f": 0.1, "Au 5d": 0.079, "Ga 4s": 0.03, "Ga 4p": 0.35}}, "structure": {"cell": {"a": 7.869, "c": 15.448}, "sites": [["La", "4c", 0, 0, 0], ["La", "16l", 0.1752, 0.6752, 0.149], ["Au", "4a", 0, 0, 0.25], ["Ga", "8h", 0.3856, 0.8856, 0]], "relaxed_in": "r²SCAN", "starting_structure": "a calculated one from the Alexandria database"}, "ground_state": {"method": "r²SCAN", "program": "our DFT code", "energy_above_hull_meV_per_atom": 40, "magnetic_order": "ferromagnetic", "kind_of_order_is_decided_in_this_method": false}, "notes_on_the_results": {"notes": ["Within 1.5 eV of the Fermi level the density of states, per eV and atom and averaged over about 0.1 eV, is highest (1.48) at +0.45 eV. Within 1.5 eV of the Fermi level it is lowest (0.49) at the lower end of that range.", "The remaining notes are on the crystal's structure and ground state.", "The magnetic order is undecided, since a rougher run with opposed spins, which are slight within the atomic spheres, ended near or below parallel spins and wasn't followed up. DFT often gives a metal weak moments that the real one lacks, so this one's may not be real."]}, "run_times": {"this_property": ["Our DFT code, r²SCAN single point with density of states (16 atoms, 5×5×5 k-mesh, 10×10×10 k-mesh for the density of states, spin-polarised): 2.1 min on 16 vCPUs (AMD EPYC)."]}}